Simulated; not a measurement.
{"material": "Cmmm Nb₅B₆(010) on Fd-3m SrPd₂(110)", "family": "joints between two conductors", "design": {"substrate": "SrPd2", "film": "Nb5B6", "fit": 1}, "method": "One abrupt interface between two stoichiometric slabs in vacuum, at 0 K, with the film strained to the substrate. Indices are on the axes of each space group's standard setting. Each crystal was relaxed beforehand in r²SCAN+rVV10 in VASP. The learned potential PET-MAD ranked its faces and endings, and with D3 chose the arrangement, and but for magnetic metals and some other magnets set the film's thinning and inner displacements and each slab's far face, which DFT holds as they are. r²SCAN+rVV10 in our DFT code (PAW, 480 eV, dipole correction) relaxed up to 6 Å on each side of the interface, and the same atoms of each slab alone, for up to three pairs of endings. The values are those of the pair with the highest work of separation less the cost of its two cuts, which is the potential's less what the bare slabs gain in DFT.", "check_against_measurements": {"summary": "The works were compared with published values for 30 pairs. The 6 pairs of solid elements, whose values rest on estimated surface energies, were 0.27 J/m² off (root mean square), but the 24 of a metal on a carbide, nitride or boride, mostly measured as liquid drops and then raised by 28% (the median by which the solid metals' calculated surface energies exceed their liquids' measured surface tensions), were 1.3 J/m² too high on average, and their differences hardly beat predicting none (1.15 against 1.26 J/m²). The work functions of 41 faces, nearly all of elements, were 0.31 eV off, and 0.11 eV too low on average. Works between other compounds, and the distance, are unchecked. About a fifth of the library was added after this comparison: most of its magnets, ordered alloys and semimetals, every crystal of over 24 atoms, and those with Pr, Nd or a noble gas.", "properties": {"work of separation": {"bar": "missed, with an error in a change of 1.18 J/m², against a bar of 0.45 and 1.44 for predicting no change", "least_change_taken_as_resolved": "1.45 J/m²"}, "contact potential": {"bar": "missed, with an error in a change of 0.41 eV, against a bar of 0.30 and 0.82 for predicting no change", "least_change_taken_as_resolved": "0.45 eV"}}}, "warnings": ["Nothing tests how far the two crystals would react in time, or whether this interface could be grown. Other faces, endings or oxygen contents can give very different values."], "substrate": {"formula": "SrPd2", "space_group": "Fd-3m", "lattice_lengths_A": [7.834, 7.834, 7.834], "face": "(110)", "cells_in_the_ending": 1, "outer_planes_before_relaxing": "Pd₂, Sr₂Pd₂ at 1.4 Å, Pd₂ at 2.8 Å", "on_the_relaxed_bare_face": "each element's outermost atom lies at a depth of 0.0 Å for Pd and 0.9 Å for Sr", "bare_work_function_eV": 3.83}, "film": {"formula": "Nb5B6", "space_group": "Cmmm", "lattice_lengths_A": [3.152, 22.757, 3.299], "face": "(010)", "cells_in_the_ending": 1, "outer_planes_before_relaxing": "Nb, B at 0.7 Å, B at 1.7 Å, Nb at 2.6 Å", "on_the_relaxed_bare_face": "each element's outermost atom lies at a depth of 0.0 Å for Nb and 0.8 Å for B", "note": "The lattice lengths are the unstrained crystal's, and the bare levels the strained film's.", "bare_work_function_eV": 4.47}, "fit": "9 cells of Nb₅B₆(010) on 2 of SrPd₂(110), with [30-1] along [1-1-2], in 86.8 Å² and 258 atoms; the film is strained by −3.1% and −4.3% in the plane and +2.0% along its normal", "values": {"work_of_separation_J_per_m2": 3.2, "shortest_distance_across_A": 2.52, "contact_potential_eV": 0.65}, "standard_errors": {"work_of_separation_J_per_m2": 0.01, "contact_potential_eV": 0.04, "shortest_distance_across_A": 0.01}, "definitions": {"work_of_separation_J_per_m2": "The energy to part the interface into two relaxed slabs, with the film still strained.", "shortest_distance_across_A": "The shortest distance between an atom of the substrate and one of the film.", "contact_potential_eV": "The film's work function less the substrate's, on the bare faces that join.", "standard_errors": "Rough allowances for tied endings, a field in a slab, charge in r²SCAN's bands or a semimetal's gap on the k-mesh. They aren't statistical, and leave out the method's own error."}, "search": ["the learned potential PET-MAD, with D3's dispersion, relaxed 48 placings of 6 pairs of endings, and has a work of separation of 3.43 J/m² for this one", "SrPd₂ ends, before relaxing and in one cell of its face, in Pd₂, Sr₂Pd₂ at 1.4 Å, Pd₂ at 2.8 Å", "Nb₅B₆ ends, before relaxing and in one cell of its face, in Nb, B at 0.7 Å, B at 1.7 Å, Nb at 2.6 Å"], "other_endings": ["in the same DFT with Nb₅B₆ ending in Nb, B at 0.7 Å, B at 1.8 Å, Nb at 2.5 Å, which ranks 0.01 J/m² behind: contact potential +0.56 eV and work of separation 3.23 J/m², with a bare work function of 4.39 eV for Nb₅B₆ and Nb–Pd nearest across (its joined cell's furthest atom, of Pd, moved 1.00 Å)", "in the same DFT with SrPd₂ ending in Pd, Sr₂Pd₂ at 1.4 Å, Pd₂ at 2.8 Å (the cut goes through a plane of Pd₂, and leaves it partly filled, with Pd) and Nb₅B₆ ending in Nb, B at 0.7 Å, B at 1.8 Å, Nb at 2.5 Å, which ranks 0.40 J/m² behind: contact potential +0.88 eV and work of separation 2.80 J/m², with a bare work function of 3.51 eV for SrPd₂, a bare work function of 4.39 eV for Nb₅B₆ and B–Pd nearest across (its joined cell's furthest atom, of Pd, moved 1.49 Å; less sure, for a rearranged joined cell)", "another pair of endings ties with the first, in this ranking or in the potential's alone, so its values could have come first"], "bonding": "shortest distance across 2.52 Å (Nb–Pd, the film's atom first); contacts within 1.17 times their covalent radii and 0.7 Å of both atoms' shortest: Nb–Pd 25.4 per nm² at 2.52–3.32 Å", "structure": {"cell_A": [[5.539, 7.834, 0.0], [-5.539, 7.834, 0.0], [0.0, 0.0, 50.4]], "symbols": "Sr Sr Pd Pd Pd Pd Sr Sr Pd Pd Pd Pd Sr Sr Pd Pd Pd Pd Sr Sr Pd Pd Pd Pd Sr Sr Pd Pd Pd Pd Sr Sr Pd Pd Pd Pd Sr Sr Pd Pd Pd Pd Sr Sr Pd Pd Pd Pd Sr Sr Pd Pd Pd Pd Sr Sr Pd Pd Pd Pd Nb B B Nb Nb B B Nb B B Nb Nb B B Nb Nb B B Nb B B Nb Nb B B Nb Nb B B Nb B B Nb Nb B B Nb Nb B B Nb B B Nb Nb B B Nb Nb B B Nb B B Nb Nb B B Nb Nb B B Nb B B Nb Nb B B Nb Nb B B Nb B B Nb Nb B B Nb Nb B B Nb B B Nb Nb B B Nb Nb B B Nb B B Nb Nb B B Nb Nb B B Nb B B Nb Nb B B Nb Nb B B Nb B B Nb Nb B B Nb Nb B B Nb B B Nb Nb B B Nb Nb B B Nb B B Nb Nb B B Nb Nb B B Nb B B Nb Nb B B Nb Nb B B Nb B B Nb Nb B B Nb Nb B B Nb B B Nb Nb B B Nb Nb B B Nb B B Nb Nb B B Nb Nb B B Nb B B Nb", "substrate_atoms": 60, "positions_from_the_learned_potential_A": [[0.0, 2.27, 7.43], [-2.76, 7.55, 7.45], [-1.38, 12.73, 7.84], [1.39, 4.9, 7.84], [-2.76, 10.65, 8.85], [0.0, 14.81, 8.86], [2.77, 5.88, 10.41], [0.0, 11.74, 10.41], [-4.15, 8.82, 10.28], [-1.38, 8.82, 10.28], [0.0, 6.89, 11.71], [-2.77, 10.74, 11.71], [-0.0, 9.79, 13.09], [-2.77, 7.83, 13.09], [-1.38, 12.73, 13.09], [1.38, 4.9, 13.09], [-2.77, 10.77, 14.47], [0.0, 6.85, 14.47], [2.8, 5.89, 15.85], [0.03, 3.88, 15.75], [-4.15, 8.81, 15.86], [-1.36, 8.85, 15.83], [0.06, 6.96, 17.24], [-2.72, 10.75, 17.27], [-0.24, 1.88, 18.58], [-2.53, 7.92, 18.57], [-1.38, 12.73, 19.63], [1.45, 4.92, 18.39], [-3.44, 10.78, 19.91], [-0.16, 6.16, 20.0], [0.0, 10.1, 7.43], [2.78, 7.55, 7.45], [-1.38, 4.9, 7.84], [1.39, 12.73, 7.84], [2.78, 10.65, 8.85], [0.0, 6.98, 8.86], [-2.77, 5.88, 10.41], [0.0, 3.91, 10.41], [1.39, 8.82, 10.28], [4.16, 8.82, 10.28], [0.0, 14.72, 11.71], [2.77, 10.74, 11.71], [-0.0, 1.96, 13.09], [2.77, 7.83, 13.09], [-1.38, 4.9, 13.09], [1.38, 12.73, 13.09], [2.77, 10.77, 14.47], [0.0, 14.69, 14.47], [-2.81, 5.92, 15.74], [-0.02, 11.74, 15.84], [1.39, 8.81, 15.82], [4.13, 8.78, 15.83], [-0.04, 14.72, 17.28], [2.72, 10.67, 17.24], [0.12, 10.03, 18.79], [2.65, 7.59, 18.79], [-1.39, 4.9, 18.1], [1.32, 12.7, 18.39], [2.94, 11.48, 20.0], [0.69, 14.68, 19.91], [-4.46, 6.64, 42.97], [4.47, 7.07, 42.17], [3.24, 6.2, 41.21], [-0.15, 13.6, 40.41], [-5.38, 7.95, 38.55], [-0.15, 13.6, 37.78], [-4.46, 6.64, 36.83], [4.47, 7.08, 35.9], [-1.38, 12.73, 34.98], [-0.15, 13.6, 34.02], [-5.38, 7.95, 33.25], [-0.15, 13.6, 31.4], [-5.38, 7.95, 30.61], [4.47, 7.08, 29.59], [-4.46, 6.64, 28.8], [4.47, 7.08, 26.95], [-4.46, 6.64, 26.19], [-0.15, 13.6, 25.24], [-5.38, 7.94, 24.31], [-0.15, 13.59, 23.38], [-1.38, 12.73, 22.51], [4.43, 7.07, 21.69], [-2.61, 4.03, 42.97], [0.77, 12.3, 42.17], [-0.46, 11.43, 41.21], [1.7, 10.99, 40.41], [-3.53, 5.34, 38.55], [1.7, 10.99, 37.78], [-2.61, 4.03, 36.83], [0.78, 12.3, 35.9], [0.47, 10.12, 34.98], [1.7, 10.99, 34.02], [-3.53, 5.34, 33.25], [1.7, 10.99, 31.4], [-3.53, 5.34, 30.61], [0.78, 12.3, 29.59], [-2.61, 4.03, 28.8], [0.77, 12.3, 26.95], [-2.61, 4.03, 26.18], [1.7, 10.99, 25.24], [-3.53, 5.33, 24.3], [1.7, 11.01, 23.36], [0.47, 10.14, 22.51], [0.75, 12.32, 21.57], [-0.77, 1.42, 42.97], [2.62, 9.68, 42.17], [1.39, 8.82, 41.21], [3.54, 8.38, 40.41], [-1.69, 2.72, 38.55], [3.54, 8.38, 37.78], [-0.76, 1.42, 36.83], [2.62, 9.69, 35.9], [2.31, 7.51, 34.98], [3.54, 8.38, 34.02], [-1.69, 2.72, 33.25], [3.54, 8.38, 31.4], [-1.69, 2.73, 30.61], [2.62, 9.69, 29.59], [-0.76, 1.42, 28.8], [2.62, 9.69, 26.95], [-0.76, 1.42, 26.19], [3.54, 8.38, 25.25], [-1.69, 2.73, 24.3], [3.55, 8.37, 23.42], [2.31, 7.49, 22.51], [2.61, 9.62, 21.7], [-1.38, 12.73, 42.97], [2.01, 5.33, 42.17], [0.77, 4.46, 41.21], [-2.61, 11.86, 40.41], [3.24, 6.21, 38.55], [-2.61, 11.86, 37.78], [-1.38, 12.73, 36.83], [2.01, 5.34, 35.9], [1.7, 3.16, 34.98], [-2.61, 11.86, 34.02], [3.24, 6.21, 33.25], [-2.61, 11.86, 31.4], [3.24, 6.21, 30.61], [2.01, 5.34, 29.59], [-1.38, 12.73, 28.8], [2.01, 5.34, 26.95], [-1.38, 12.73, 26.19], [-2.61, 11.86, 25.24], [3.24, 6.2, 24.32], [-2.61, 11.87, 23.38], [1.71, 3.17, 22.5], [2.03, 5.31, 21.57], [0.46, 10.12, 42.97], [-1.69, 10.55, 42.17], [-2.92, 9.69, 41.21], [-0.76, 9.25, 40.41], [-0.46, 11.43, 38.55], [-0.76, 9.25, 37.78], [0.47, 10.12, 36.83], [-1.69, 10.56, 35.9], [-1.99, 8.38, 34.98], [-0.76, 9.25, 34.02], [-0.46, 11.43, 33.25], [-0.76, 9.25, 31.4], [-0.46, 11.43, 30.61], [-1.69, 10.56, 29.59], [0.47, 10.12, 28.8], [-1.69, 10.56, 26.95], [0.47, 10.12, 26.19], [-0.77, 9.25, 25.25], [-0.46, 11.43, 24.32], [-0.76, 9.26, 23.42], [-2.0, 8.38, 22.49], [-1.65, 10.56, 21.69], [2.31, 7.51, 42.97], [0.16, 7.94, 42.17], [-1.07, 7.07, 41.21], [1.08, 6.64, 40.41], [1.39, 8.82, 38.55], [1.08, 6.64, 37.78], [2.31, 7.51, 36.83], [0.16, 7.95, 35.9], [-0.15, 5.77, 34.98], [1.08, 6.64, 34.02], [1.39, 8.82, 33.25], [1.08, 6.64, 31.4], [1.39, 8.82, 30.61], [0.16, 7.95, 29.59], [2.31, 7.51, 28.8], [0.16, 7.95, 26.95], [2.31, 7.51, 26.19], [1.08, 6.64, 25.24], [1.39, 8.82, 24.33], [1.08, 6.62, 23.36], [-0.14, 5.77, 22.45], [0.18, 8.01, 21.7], [-2.0, 8.38, 42.97], [-4.15, 8.81, 42.17], [-5.38, 7.94, 41.21], [-3.23, 7.51, 40.41], [-2.92, 9.69, 38.55], [-3.23, 7.51, 37.78], [-1.99, 8.38, 36.83], [-4.15, 8.82, 35.9], [-4.46, 6.64, 34.98], [-3.23, 7.51, 34.02], [-2.92, 9.69, 33.25], [-3.23, 7.51, 31.4], [-2.92, 9.69, 30.61], [-4.15, 8.82, 29.59], [-2.0, 8.38, 28.8], [-4.15, 8.82, 26.95], [-2.0, 8.38, 26.19], [-3.22, 7.51, 25.24], [-2.92, 9.69, 24.31], [-3.23, 7.5, 23.38], [-4.47, 6.63, 22.5], [-4.15, 8.82, 21.68], [-0.15, 5.77, 42.97], [-2.3, 6.2, 42.17], [-3.53, 5.33, 41.21], [-1.38, 4.9, 40.41], [-1.07, 7.08, 38.55], [-1.38, 4.9, 37.78], [-0.15, 5.77, 36.83], [-2.3, 6.21, 35.9], [-2.61, 4.03, 34.98], [-1.38, 4.9, 34.02], [-1.07, 7.08, 33.25], [-1.38, 4.9, 31.4], [-1.07, 7.08, 30.61], [-2.3, 6.21, 29.59], [-0.15, 5.77, 28.8], [-2.3, 6.21, 26.95], [-0.15, 5.77, 26.18], [-1.38, 4.9, 25.23], [-1.07, 7.06, 24.3], [-1.38, 4.9, 23.33], [-2.61, 4.02, 22.45], [-2.36, 6.18, 21.63], [1.7, 3.16, 42.97], [-0.46, 3.59, 42.17], [-1.69, 2.72, 41.21], [0.47, 2.29, 40.41], [0.78, 4.46, 38.55], [0.47, 2.29, 37.78], [1.7, 3.16, 36.83], [-0.46, 3.59, 35.9], [-0.76, 1.42, 34.98], [0.47, 2.29, 34.02], [0.77, 4.47, 33.25], [0.47, 2.29, 31.4], [0.78, 4.47, 30.61], [-0.46, 3.59, 29.59], [1.7, 3.16, 28.8], [-0.46, 3.59, 26.95], [1.69, 3.16, 26.19], [0.46, 2.29, 25.24], [0.77, 4.47, 24.3], [0.47, 2.3, 23.38], [-0.76, 1.42, 22.49], [-0.4, 3.62, 21.63]], "relaxed_positions_A": [[0.0, 2.27, 7.43], [-2.76, 7.55, 7.45], [-1.38, 12.73, 7.84], [1.39, 4.9, 7.84], [-2.76, 10.65, 8.85], [0.0, 14.81, 8.86], [2.77, 5.88, 10.41], [0.0, 11.74, 10.41], [-4.15, 8.82, 10.28], [-1.38, 8.82, 10.28], [0.0, 6.89, 11.71], [-2.77, 10.74, 11.71], [0.0, 9.79, 13.09], [-2.77, 7.83, 13.09], [-1.38, 12.73, 13.09], [1.38, 4.9, 13.09], [-2.77, 10.77, 14.47], [0.0, 6.85, 14.47], [2.8, 5.9, 15.83], [0.03, 3.88, 15.74], [-4.15, 8.81, 15.84], [-1.36, 8.84, 15.83], [0.05, 6.95, 17.22], [-2.73, 10.74, 17.25], [-0.2, 1.92, 18.56], [-2.56, 7.88, 18.55], [-1.38, 12.73, 19.61], [1.47, 4.93, 18.39], [-3.41, 10.78, 19.89], [-0.12, 6.24, 19.94], [0.0, 10.1, 7.43], [2.78, 7.55, 7.45], [-1.38, 4.9, 7.84], [1.39, 12.73, 7.84], [2.78, 10.65, 8.85], [0.0, 6.98, 8.86], [-2.77, 5.88, 10.41], [0.0, 3.91, 10.41], [1.39, 8.82, 10.28], [4.16, 8.82, 10.28], [0.0, 14.72, 11.71], [2.77, 10.74, 11.71], [0.0, 1.96, 13.09], [2.77, 7.83, 13.09], [-1.38, 4.9, 13.09], [1.38, 12.73, 13.09], [2.77, 10.77, 14.47], [0.0, 14.69, 14.47], [-2.8, 5.91, 15.74], [-0.03, 11.72, 15.83], [1.39, 8.81, 15.83], [4.13, 8.79, 15.83], [-0.04, 14.72, 17.25], [2.72, 10.68, 17.22], [0.1, 10.0, 18.78], [2.68, 7.63, 18.77], [-1.38, 4.9, 18.14], [1.3, 12.7, 18.39], [2.9, 11.39, 19.94], [0.64, 14.68, 19.89], [-4.46, 6.64, 43.09], [4.47, 7.07, 42.28], [3.24, 6.2, 41.33], [-0.15, 13.6, 40.52], [-5.38, 7.95, 38.66], [-0.15, 13.6, 37.9], [-4.46, 6.64, 36.94], [4.47, 7.07, 36.02], [-1.38, 12.73, 35.09], [-0.15, 13.6, 34.14], [-5.38, 7.95, 33.37], [-0.15, 13.6, 31.52], [-5.38, 7.95, 30.72], [4.47, 7.07, 29.71], [-4.46, 6.64, 28.92], [4.47, 7.07, 27.07], [-4.46, 6.64, 26.27], [-0.15, 13.6, 25.33], [-5.38, 7.94, 24.4], [-0.15, 13.6, 23.45], [-1.38, 12.73, 22.59], [4.46, 7.05, 21.74], [-2.61, 4.03, 43.09], [0.77, 12.29, 42.28], [-0.46, 11.43, 41.33], [1.7, 10.99, 40.52], [-3.53, 5.33, 38.66], [1.7, 10.99, 37.9], [-2.61, 4.03, 36.94], [0.77, 12.3, 36.02], [0.47, 10.12, 35.09], [1.7, 10.99, 34.14], [-3.54, 5.33, 33.37], [1.7, 10.99, 31.52], [-3.53, 5.34, 30.72], [0.77, 12.3, 29.71], [-2.61, 4.03, 28.92], [0.77, 12.3, 27.07], [-2.61, 4.03, 26.27], [1.7, 10.99, 25.33], [-3.53, 5.33, 24.4], [1.7, 11.0, 23.42], [0.47, 10.14, 22.55], [0.75, 12.33, 21.64], [-0.77, 1.42, 43.09], [2.62, 9.68, 42.28], [1.39, 8.81, 41.33], [3.54, 8.38, 40.52], [-1.69, 2.72, 38.66], [3.54, 8.38, 37.9], [-0.76, 1.42, 36.94], [2.62, 9.69, 36.02], [2.31, 7.51, 35.09], [3.54, 8.38, 34.14], [-1.69, 2.72, 33.37], [3.54, 8.38, 31.52], [-1.69, 2.72, 30.72], [2.62, 9.69, 29.71], [-0.77, 1.42, 28.92], [2.62, 9.69, 27.07], [-0.77, 1.42, 26.27], [3.54, 8.38, 25.33], [-1.69, 2.73, 24.38], [3.55, 8.37, 23.46], [2.31, 7.49, 22.55], [2.62, 9.66, 21.75], [-1.38, 12.73, 43.09], [2.0, 5.33, 42.28], [0.77, 4.46, 41.33], [-2.61, 11.86, 40.52], [3.24, 6.2, 38.66], [-2.61, 11.86, 37.9], [-1.38, 12.73, 36.94], [2.0, 5.33, 36.02], [1.7, 3.16, 35.09], [-2.61, 11.86, 34.14], [3.23, 6.2, 33.37], [-2.61, 11.86, 31.52], [3.24, 6.21, 30.72], [2.0, 5.33, 29.71], [-1.38, 12.73, 28.92], [2.0, 5.33, 27.07], [-1.38, 12.73, 26.28], [-2.61, 11.86, 25.33], [3.23, 6.2, 24.4], [-2.61, 11.87, 23.45], [1.7, 3.18, 22.58], [2.02, 5.3, 21.64], [0.46, 10.12, 43.09], [-1.69, 10.55, 42.28], [-2.92, 9.68, 41.33], [-0.76, 9.25, 40.52], [-0.46, 11.43, 38.66], [-0.76, 9.25, 37.9], [0.47, 10.12, 36.94], [-1.69, 10.56, 36.02], [-2.0, 8.38, 35.09], [-0.77, 9.25, 34.14], [-0.46, 11.43, 33.37], [-0.77, 9.25, 31.52], [-0.46, 11.43, 30.72], [-1.69, 10.56, 29.71], [0.47, 10.12, 28.92], [-1.69, 10.56, 27.07], [0.47, 10.12, 26.27], [-0.77, 9.25, 25.33], [-0.45, 11.43, 24.4], [-0.77, 9.26, 23.46], [-2.0, 8.38, 22.56], [-1.68, 10.58, 21.74], [2.31, 7.51, 43.09], [0.16, 7.94, 42.28], [-1.07, 7.07, 41.33], [1.08, 6.64, 40.52], [1.39, 8.82, 38.66], [1.08, 6.64, 37.9], [2.31, 7.51, 36.94], [0.16, 7.94, 36.02], [-0.15, 5.77, 35.09], [1.08, 6.64, 34.14], [1.39, 8.82, 33.37], [1.08, 6.64, 31.52], [1.39, 8.82, 30.72], [0.16, 7.95, 29.71], [2.31, 7.51, 28.92], [0.16, 7.94, 27.07], [2.31, 7.51, 26.27], [1.08, 6.64, 25.33], [1.39, 8.82, 24.4], [1.08, 6.63, 23.42], [-0.14, 5.76, 22.54], [0.16, 7.97, 21.75], [-2.0, 8.38, 43.09], [-4.15, 8.81, 42.28], [-5.38, 7.94, 41.33], [-3.23, 7.51, 40.52], [-2.92, 9.69, 38.66], [-3.23, 7.51, 37.9], [-2.0, 8.38, 36.94], [-4.15, 8.82, 36.02], [-4.46, 6.64, 35.09], [-3.23, 7.51, 34.14], [-2.92, 9.69, 33.37], [-3.23, 7.51, 31.52], [-2.92, 9.69, 30.72], [-4.15, 8.82, 29.71], [-2.0, 8.38, 28.92], [-4.15, 8.82, 27.07], [-2.0, 8.38, 26.27], [-3.22, 7.51, 25.33], [-2.92, 9.69, 24.4], [-3.23, 7.5, 23.44], [-4.46, 6.62, 22.58], [-4.15, 8.82, 21.72], [-0.15, 5.77, 43.09], [-2.3, 6.2, 42.28], [-3.53, 5.33, 41.33], [-1.38, 4.9, 40.52], [-1.07, 7.07, 38.66], [-1.38, 4.9, 37.9], [-0.15, 5.77, 36.94], [-2.3, 6.2, 36.02], [-2.61, 4.03, 35.09], [-1.38, 4.9, 34.14], [-1.07, 7.08, 33.37], [-1.38, 4.9, 31.52], [-1.07, 7.08, 30.72], [-2.3, 6.2, 29.71], [-0.15, 5.77, 28.92], [-2.3, 6.2, 27.07], [-0.15, 5.77, 26.27], [-1.38, 4.9, 25.32], [-1.07, 7.06, 24.38], [-1.38, 4.9, 23.41], [-2.62, 4.04, 22.54], [-2.34, 6.18, 21.7], [1.69, 3.16, 43.09], [-0.46, 3.59, 42.28], [-1.69, 2.72, 41.33], [0.47, 2.29, 40.52], [0.77, 4.46, 38.66], [0.47, 2.29, 37.9], [1.7, 3.16, 36.94], [-0.46, 3.59, 36.02], [-0.77, 1.42, 35.09], [0.46, 2.29, 34.14], [0.77, 4.46, 33.37], [0.47, 2.29, 31.52], [0.77, 4.46, 30.72], [-0.46, 3.59, 29.71], [1.7, 3.16, 28.92], [-0.46, 3.59, 27.07], [1.7, 3.16, 26.27], [0.46, 2.29, 25.33], [0.77, 4.47, 24.4], [0.47, 2.29, 23.43], [-0.76, 1.42, 22.56], [-0.43, 3.62, 21.7]], "largest_force_eV_per_A": 0.031}, "run_times": ["structure search with the learned potential PET-MAD and D3 (258 atoms): 394 s on 16 vCPUs (AMD EPYC).", "r²SCAN+rVV10 relaxation of a slab in our DFT code, 6 runs (60 to 258 atoms): 50 to 1,183 s each on 16 vCPUs (AMD EPYC, Intel Xeon).", "r²SCAN+rVV10 single point of a slab in our DFT code, 3 runs (258 atoms): 489 to 578 s each on 60 vCPUs (AMD EPYC, Intel Xeon).", "r²SCAN+rVV10 relaxation of a slab in our DFT code (60 atoms): 221 s on 16 vCPUs (Intel Xeon).", "r²SCAN+rVV10 single point of a slab in our DFT code, 4 runs (60 to 198 atoms): 72 to 640 s each on 16 vCPUs (AMD EPYC, Intel Xeon)."]}